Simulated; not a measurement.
{"formula": "Rb2RuBr4F2", "space_group": "C2/m", "property": "Mössbauer parameters", "of": {"nucleus": "99Ru"}, "method": {"name": "r²SCAN+rVV10", "program": "dft", "known_error": "In our tests its isomer shifts missed 11 measured ones by 0.06 mm/s on average, of a range of 1.9."}, "notes": ["The parameters are for atoms at rest. Velocities are for the γ ray of 89.4 keV. The coupling is eQVzz, for the excited level's tabulated quadrupole moment Q of +231 mb (Stone, IAEA, INDC(NDS)-0833, 2021).", "The hyperfine field rests on the calculated magnetic order, leaves out its orbital and dipolar parts, which can be as large, and isn't given as a value. In our tests on two oxides, with parallel spins, it was 0.9 and 2.9 times the measured one.", "The isomer shift is against Ru metal, from the density at the nucleus by a straight line that is fitted to the measured shifts of 11 sites. Four of those are complex ions, which we calculated in salts of our own choice. We haven't compared this nucleus's calculated couplings with measured ones.", "The gradients are those of the magnetic state, whose order, uneven filling of the orbitals or slight distortion can give a site a gradient or an asymmetry that the structure's symmetry forbids.", "The gradient at Ru depends on how its open d shell is filled, which spin–orbit coupling, left out here, can change. In our tests on four salts of Fe with nearly degenerate d orbitals, the splittings were mostly 1.6 to 3 times too large.", "The remaining notes are on the crystal's structure and ground state.", "Without a U, the gap in r²SCAN+rVV10 of a compound with moments on an open d shell can be several times too narrow.", "r²SCAN+rVV10 can choose the wrong magnetic order, or give one to a crystal that really has none."], "caution": "The crystal's structure or ground state is in some doubt; see the notes after the results.", "values": {"sites": {"Ru": {"isomer_shift_mm_per_s": -0.35, "quadrupole_coupling_mm_per_s": 1.08, "Vzz_1e21_V_per_m2": 13.9, "asymmetry": 0.0, "Vzz_axis": "towards a neighbouring F", "contact_hyperfine_field_T": null}}}, "structure": {"cell": {"a": 11.826, "b": 7.335, "c": 7.286, "beta": 128.03}, "sites": [["Rb", "4i", 0.2506, 0, 0.6971], ["Ru", "2a", 0, 0, 0], ["Br", "8j", 0.034, 0.2411, 0.794], ["F", "4i", 0.1991, 0, 0.2515]], "relaxed_in": "r²SCAN+rVV10", "starting_structure": "a calculated one from the Alexandria database"}, "ground_state": {"method": "r²SCAN+rVV10", "program": "dft", "energy_above_hull_meV_per_atom": 20, "magnetic_order": "antiferromagnetic"}, "notes_on_the_results": {"notes": ["At Ru the calculation gives a contact hyperfine field of size 38.4 T.", "By Löwdin's projections, Ru's d orbitals hold 6.37 electrons, and dxy + dx²−y² − (dxz + dyz)/2 − dz² is +0.98, with z along the axis of Vzz. These counts move charge from anions to cations, so they compare only between sites with like neighbours, and to about 0.03 electron. A positive imbalance makes Vzz more positive, but uneven p orbitals, which aren't counted, often outweigh it.", "The remaining notes are on the crystal's structure and ground state.", "The ground state leaves out spin–orbit coupling, which is strong on Ru, and can change or remove the moments, and with them the order and any gap."]}, "run_times": {"this_property": ["r²SCAN+rVV10 single point with electric field gradients (18 atoms, 72 k-points, spin-polarised): 19 s on 16 vCPUs (Intel Xeon).", "r²SCAN+rVV10 single point (18 atoms, 72 k-points, spin-polarised): 27 s on 16 vCPUs (Intel Xeon).", "Together these used 12 vCPU-minutes."]}}